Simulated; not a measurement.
{"formula": "YAg", "space_group": "Pm-3m", "property": "phonon-limited electrical resistivity", "method": {"name": "Harmonic phonons and their coupling to the electrons by linear response in r²SCAN, without spin–orbit coupling, and then the Boltzmann equation, whose result our own script scales to the converged plasma energy", "program": "dft", "known_error": "In our tests it gave 0.35 to 1.6 times the measured resistivities of 37 compounds, and typically 0.85 times."}, "notes": ["The mesh of phonons stands for a supercell 15 Å wide. The electrons' smearing of 0.4 eV, with which the phonons were calculated, can hide a weak charge-density wave. For the sums over the Fermi surface, the phonons and their coupling were interpolated onto a much denser mesh.", "The wire is a square one along an edge of the cubic cell, whose walls scatter every electron diffusely. Wires in other directions may differ: in our two tests on cubic metals, they gave up to 7% more in NiAl, and about twice as much in ReO₃.", "In our tests on 20 superconductors, λ in r²SCAN was typically 1.5 times the value inferred from experiment."], "caution": "Some of these results are doubtful; see the notes after them.", "values": {"resistivity_300K_microohm_cm": 18, "resistivity_rise_300K_percent_per_K": 0.34, "resistivity_77K_microohm_cm": 3.9, "resistivity_of_8nm_wire_along_best_of_three_axes_300K_microohm_cm": 27, "current_weighted_mean_free_path_300K_nm": 7.1, "drude_lifetime_300K_fs": 10, "electronic_thermal_conductivity_by_wiedemann_franz_300K_W_per_m_K": 40, "plasma_energy_eV": 5.1, "root_mean_square_fermi_speed_1e6_m_per_s": 0.65, "states_of_both_spins_at_fermi_level_per_eV_per_atom": 0.56, "electron_phonon_coupling_lambda": 0.35, "transport_electron_phonon_coupling": 0.41, "phonon_energy_below_which_half_of_the_transport_coupling_lies_meV": 7.6, "phonon_energy_below_which_half_of_the_resistivity_at_77K_lies_meV": 7.1}, "structure": {"cell": {"a": 3.625}, "sites": [["Y", "1a", 0, 0, 0], ["Ag", "1b", 0.5, 0.5, 0.5]], "relaxed_in": "r²SCAN", "starting_structure": "a measured one from the Crystallography Open Database"}, "ground_state": {"method": "r²SCAN", "program": "dft", "energy_above_hull_meV_per_atom": 0, "magnetic_order": "none"}, "notes_on_the_results": {"notes": ["In μΩ cm, the resistivity is 1207 times the transport coupling, λ_tr, over the square of the plasma energy in eV, times 0.99 for how fully 300 K excites the phonons, and times 0.98 for the rest: the current favours the states that scatter least, and the bands change within kT of the Fermi level. The rise with temperature and the value at 77 K are by Ziman's formula, which at 77 K lay 10 to 80% above the full Boltzmann equation in our tests.", "The mean free path isn't scaled to the converged plasma energy, and its convergence with the mesh for the Fermi surface wasn't checked. With an eighth of the points on the mesh for the Fermi surface, the resistivity comes out within 1%, and the wire's differs by 1%. The full mesh's density of states is within 3% of the converged one. The phonons' own mesh wasn't refined. At q = (0.5, 0, 0) and q = (0.5, 0.5, 0) in the reciprocal axes of the cell that is given, where a distortion would double the primitive cell, the phonons are merely interpolated, so an instability there could be missed.", "The remaining notes are on the crystal's structure and ground state.", "Learned potentials relaxed some other structures of this formula and put them higher, and DFT didn't calculate them, so one may still be lower."]}, "run_times": {"this_property": ["r²SCAN single point (2 atoms, 256 k-points): 4 s on 4 vCPUs (AMD EPYC).", "r²SCAN relaxation, 2 runs (2 atoms): 9 s (2,048 k-points, 3 steps) and 9 s (4,394 k-points, 2 steps) on 4 vCPUs (AMD EPYC).", "r²SCAN DFPT electron–phonon coupling with its ground state, Boltzmann resistivity and Eliashberg equations (2 atoms, 1,458 k-points, 54-point q-mesh, 27,648-point fine k- and q-mesh): 2.9 min on 16 vCPUs (AMD EPYC).", "Together these used 48 vCPU-minutes."]}}